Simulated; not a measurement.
{"formula": "Tl2YNpCl8", "space_group": "P2/m", "property": "effective masses", "method": {"name": "r²SCAN+rVV10 without spin–orbit coupling or phonons, as the bare bands' conductivity masses, averaged over each edge's carriers at 300 K", "program": "The DFT code and BoltzTraP2 26.3.1"}, "notes": ["A carrier's mass is the harmonic mean over directions.", "The distance to the next band is the least at one k-point, among the states within 0.1 eV of the edge.", "A density-of-states mass is that of one band with both spins which would hold as many carriers.", "The moments are held in their order, which a real crystal may have lost at 300 K. Another order, even of nearly the same energy, can halve or double a heavy mass.", "Values are capped at 50 mₑ. A heavier mass is only rough, and the interpolation's noise can make it far too light.", "In reality an actinide's 5f bands are much changed by spin–orbit coupling and by correlation, which are left out, so the figures for any edge that is made of them are only a rough guide.", "Coordinates of k are in the reciprocal axes of the conventional cell.", "The remaining notes are on the crystal's structure and ground state.", "A partly filled 5f shell has several states in r²SCAN, and a calculation can end in one that is up to 0.1 eV per atom above the lowest, with another gap and another ranking of the magnetic orders.", "The ground state's moments on neptunium are the spins alone, without the orbital moments that spin–orbit coupling brings. The real moments on neptunium, and their order, may be quite different, or they may vanish.", "r²SCAN puts the filled 5f levels of neptunium too high and the empty ones too low, so the real gap may be much wider than r²SCAN's, as it was by 1.5 to 2 eV in our tests of three dioxides. The ground state leaves out spin–orbit coupling, which may narrow its gap.", "r²SCAN+rVV10 can choose the wrong magnetic order, or give one to a crystal that really has none."], "caution": "Some of these results are doubtful; see the notes after them.", "structure": {"cell": {"a": 6.066, "b": 8.303, "c": 7.623, "beta": 89.01}, "sites": [["Tl", "2i", 0, 0.2429, 0], ["Y", "1g", 0.5, 0, 0.5], ["Np", "1h", 0.5, 0.5, 0.5], ["Cl", "2m", 0.2942, 0, 0.2065], ["Cl", "2n", 0.2777, 0.5, 0.1971], ["Cl", "4o", 0.2484, 0.242, 0.6224]], "relaxed_in": "r²SCAN+rVV10", "starting_structure": "a calculated one from the Alexandria database"}, "values": {"electron_mass_mₑ": 27, "electron_masses_by_direction_mₑ": {"at 13° from [101]": 16, "at 25° from the normal to the bc plane": 27, "along b": "over 50"}, "electron_density_of_states_mass_mₑ": 7.9, "effective_density_of_conduction_states_at_300_K_per_cm3": 5.6e+20, "conduction_bottom_at": "zone-boundary point k = (0.5, 0.5, 0)", "distance_to_the_next_conduction_band_of_its_spin_eV": 0.05, "distance_to_the_conduction_bottom_of_the_other_spin_eV": 0.46, "hole_mass_mₑ": 42, "hole_masses_by_direction_mₑ": {"at 8° from the normal to the bc plane": 21, "at 8° from c": "over 50", "along b": "over 50"}, "hole_density_of_states_mass_mₑ": 10, "effective_density_of_valence_states_at_300_K_per_cm3": 8.2e+20, "valence_top_at": "zone-boundary point k = (0, 0, 0.5)", "distance_to_the_next_valence_band_of_its_spin_eV": 0.15, "distance_to_the_valence_top_of_the_other_spin_eV": 1.73}, "ground_state": {"method": "r²SCAN+rVV10", "program": "dft", "energy_above_hull_meV_per_atom": 115, "magnetic_order": "ferromagnetic", "kind_of_order_is_decided_in_this_method": false}, "notes_on_the_results": {"notes": ["Electrons, whose edge lies at the zone-boundary point k = (0.5, 0.5, 0): 15.8 mₑ at 13° from [101], 26.6 at 25° from the normal to the bc plane and 110 along b, with a harmonic mean of 27.3. Their density-of-states mass, that of one band with both spins which would hold as many carriers as all their valleys do, is 7.90 mₑ. At the edge's own wavevector, the next band of its spin lies 0.14 eV higher. Among the states within 0.1 eV of the edge, that vertical distance falls to about 0.05 eV. The other spin's edge lies about 0.46 eV higher.", "Holes, whose edge lies at the zone-boundary point k = (0, 0, 0.5): 20.6 mₑ at 8° from the normal to the bc plane, 52 at 8° from c and 350 along b, with a harmonic mean of 42.4. Their density-of-states mass, that of one band with both spins which would hold as many carriers as all their valleys do, is 10.2 mₑ. At the edge's own wavevector, the next band of its spin lies 0.23 eV lower. Among the states within 0.1 eV of the edge, that vertical distance falls to about 0.15 eV. The other spin's edge lies about 1.73 eV lower.", "HSE06 puts the conduction bottom at Γ, so the electrons' masses may differ from these.", "The gap of these bands, 1.81 eV, is well under HSE06's, 3.34, so their edges may be other states than the real ones, or have other shapes.", "The remaining notes are on the crystal's structure and ground state.", "The magnetic order is undecided, since the lowest states are too close to rank with confidence.", "The gap depends on the order: in r²SCAN+rVV10 and on the same k-points, another state, with opposed spins and no net moment, has a gap that is 0.07 eV wider."], "on_the_method": {"known_error": "We have no test on magnets or on bands as narrow as its electrons' and holes', whose masses depend strongly on the functional, and whose real carriers often hop as small polarons."}}, "run_times": {"this_property": ["r²SCAN+rVV10 single point with band energies, 5 runs (12 atoms, 120 k-points, spin-polarised): from 84 s (bands at 91 k-points) to 3.5 min (bands at 320 k-points) on 16 vCPUs (Intel Xeon), summing to 11 min.", "BoltzTraP2, band interpolation and Boltzmann transport (12 atoms, 10 bands, 292 irreducible k-points): 5 s on 4 vCPUs (AMD EPYC).", "Together these used 3.0 vCPU-hours."]}}